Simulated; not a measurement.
{"formula": "CuV3O8", "space_group": "Cm", "property": "infrared spectrum", "method": {"name": "PBEsol+U (U = 7 eV on Cu and 2.4 eV on V), from the harmonic vibrations at Γ and the Born charges", "program": "dft", "known_error": "In our tests of r²SCAN on 200 measured infrared and Raman lines of 41 crystals, half of the frequencies were within 1.6% and nine in ten within 7%, soft ones worst, but no intensity was compared with a measurement; none of those tests was on a magnet or was in PBEsol+U."}, "notes": ["By symmetry, the optical modes are 22A′ + 11A″, seen in both Raman and infrared spectra.", "Only a few kinds of bond are examined in naming a mode's motion, so it may also stretch others.", "The lines are at their harmonic, transverse frequencies. Stability away from Γ wasn't calculated. Intensities are areas, averaged over directions and for a mole of the formula as it's written. A relative one has the largest as 100. Brackets give the direction of the field that is absorbed. Only the main shares of the kinetic energy are given.", "HSE06, or a U, can also open a gap in a crystal that is really a metal, and an insulator's response then doesn't apply to it.", "The remaining notes are on the crystal's structure and ground state.", "r²SCAN binds monovalent Cu in oxides too weakly against divalent Cu and the metal, by about 0.1 eV for each Cu atom in our test against measurement. So it makes Cu₂O unstable against CuO and Cu, though the real one is stable.", "Without a U, r²SCAN can turn an insulating oxide or halide with moments into a metal.", "r²SCAN can give a metal moments that are too large, or that the real one lacks, and can choose the wrong order."], "caution": "Some of these results are doubtful; see the notes after them.", "values": {"infrared_active_lines": 33, "strongest_line_cm-1": 556, "its_intensity_km_per_mol": 5233, "total_intensity_km_per_mol": 17267, "highest_polar_longitudinal_frequency_cm-1": 1049, "lines": [{"frequency_cm-1": 65, "symmetry": "A″ (∥ b)", "relative_intensity": 0, "raman_active": true, "kinetic_energy": "Cu 69%, V 18%"}, {"frequency_cm-1": 68, "symmetry": "A′ (⊥ b)", "relative_intensity": 1, "raman_active": true, "kinetic_energy": "O 40%, Cu 37%, V 22%"}, {"frequency_cm-1": 72, "symmetry": "A′ (⊥ b)", "relative_intensity": 3, "raman_active": true, "kinetic_energy": "Cu 54%, V 26%, O 20%"}, {"frequency_cm-1": 81, "symmetry": "A″ (∥ b)", "relative_intensity": 0, "raman_active": true, "kinetic_energy": "V 47%, O 40%"}, {"frequency_cm-1": 95, "symmetry": "A′ (⊥ b)", "relative_intensity": 0, "raman_active": true, "kinetic_energy": "O 82%, V 17%"}, {"frequency_cm-1": 133, "symmetry": "A′ (⊥ b)", "relative_intensity": 0, "raman_active": true, "kinetic_energy": "O 44%, V 40%, Cu 16%"}, {"frequency_cm-1": 153, "symmetry": "A″ (∥ b)", "relative_intensity": 0, "raman_active": true, "kinetic_energy": "O 50%, V 50%"}, {"frequency_cm-1": 170, "symmetry": "A′ (⊥ b)", "relative_intensity": 0, "raman_active": true, "kinetic_energy": "O 79%, V 18%"}, {"frequency_cm-1": 176, "symmetry": "A′ (⊥ b)", "relative_intensity": 3, "raman_active": true, "kinetic_energy": "O 55%, V 41%"}, {"frequency_cm-1": 222, "symmetry": "A″ (∥ b)", "relative_intensity": 0, "raman_active": true, "kinetic_energy": "O 88%"}, {"frequency_cm-1": 234, "symmetry": "A″ (∥ b)", "relative_intensity": 0, "raman_active": true, "kinetic_energy": "O 93%"}, {"frequency_cm-1": 238, "symmetry": "A′ (⊥ b)", "relative_intensity": 14, "raman_active": true, "kinetic_energy": "O 85%"}, {"frequency_cm-1": 257, "symmetry": "A′ (⊥ b)", "relative_intensity": 24, "raman_active": true, "kinetic_energy": "O 77%, V 23%"}, {"frequency_cm-1": 269, "symmetry": "A″ (∥ b)", "relative_intensity": 0, "raman_active": true, "kinetic_energy": "O 64%, V 36%"}, {"frequency_cm-1": 296, "symmetry": "A″ (∥ b)", "relative_intensity": 2, "raman_active": true, "kinetic_energy": "O 88%"}, {"frequency_cm-1": 302, "symmetry": "A″ (∥ b)", "relative_intensity": 12, "raman_active": true, "kinetic_energy": "O 73%, V 27%"}, {"frequency_cm-1": 308, "symmetry": "A′ (⊥ b)", "relative_intensity": 1, "raman_active": true, "kinetic_energy": "O 63%, Cu 25%"}, {"frequency_cm-1": 323, "symmetry": "A′ (⊥ b)", "relative_intensity": 0, "raman_active": true, "kinetic_energy": "O 69%, V 21%"}, {"frequency_cm-1": 346, "symmetry": "A′ (⊥ b)", "relative_intensity": 0, "raman_active": true, "kinetic_energy": "O 57%, V 32%"}, {"frequency_cm-1": 363, "symmetry": "A′ (⊥ b)", "relative_intensity": 2, "raman_active": true, "kinetic_energy": "O 84%, V 15%"}, {"frequency_cm-1": 377, "symmetry": "A′ (⊥ b)", "relative_intensity": 2, "raman_active": true, "kinetic_energy": "O 85%"}, {"frequency_cm-1": 412, "symmetry": "A′ (⊥ b)", "relative_intensity": 0, "raman_active": true, "kinetic_energy": "O 62%, V 38%"}, {"frequency_cm-1": 439, "symmetry": "A′ (⊥ b)", "relative_intensity": 18, "raman_active": true, "kinetic_energy": "O 83%, V 17%"}, {"frequency_cm-1": 519, "symmetry": "A″ (∥ b)", "relative_intensity": 28, "raman_active": true, "kinetic_energy": "O 78%, V 22%", "motion": "stretches V–O"}, {"frequency_cm-1": 541, "symmetry": "A′ (⊥ b)", "relative_intensity": 4, "raman_active": true, "kinetic_energy": "O 78%, V 21%"}, {"frequency_cm-1": 546, "symmetry": "A′ (⊥ b)", "relative_intensity": 0, "raman_active": true, "kinetic_energy": "O 66%, V 34%"}, {"frequency_cm-1": 556, "symmetry": "A″ (∥ b)", "relative_intensity": 100, "raman_active": true, "kinetic_energy": "O 82%, V 18%", "motion": "stretches V–O"}, {"frequency_cm-1": 718, "symmetry": "A″ (∥ b)", "relative_intensity": 0, "raman_active": true, "kinetic_energy": "O 94%", "motion": "stretches V–O"}, {"frequency_cm-1": 770, "symmetry": "A′ (⊥ b)", "relative_intensity": 57, "raman_active": true, "kinetic_energy": "O 92%", "motion": "stretches V–O"}, {"frequency_cm-1": 856, "symmetry": "A′ (⊥ b)", "relative_intensity": 33, "raman_active": true, "kinetic_energy": "O 76%, V 24%", "motion": "stretches V–O"}, {"frequency_cm-1": 964, "symmetry": "A′ (⊥ b)", "relative_intensity": 9, "raman_active": true, "kinetic_energy": "O 72%, V 28%", "motion": "stretches V–O"}, {"frequency_cm-1": 979, "symmetry": "A′ (⊥ b)", "relative_intensity": 6, "raman_active": true, "kinetic_energy": "O 82%, V 18%", "motion": "stretches V–O"}, {"frequency_cm-1": 1029, "symmetry": "A′ (⊥ b)", "relative_intensity": 8, "raman_active": true, "kinetic_energy": "O 75%, V 25%", "motion": "stretches V–O"}]}, "structure": {"cell": {"a": 12.062, "b": 3.422, "c": 7.543, "beta": 108.13}, "sites": [["Cu", "2a", 0, 0, 0], ["V", "2a", 0.0827, 0, 0.5011], ["V", "2a", 0.2924, 0, 0.0593], ["V", "2a", 0.3893, 0, 0.6026], ["O", "2a", 0.0568, 0, 0.2787], ["O", "2a", 0.1499, 0, 0.9669], ["O", "2a", 0.2465, 0, 0.5872], ["O", "2a", 0.3238, 0, 0.2843], ["O", "2a", 0.4512, 0, 0.8341], ["O", "2a", 0.575, 0, 0.5771], ["O", "2a", 0.8383, 0, 1.0063], ["O", "2a", 0.9255, 0, 0.5484]], "relaxed_in": "r²SCAN", "starting_structure": "a calculated one from the Materials Project"}, "ground_state": {"method": "r²SCAN", "program": "dft", "energy_above_hull_meV_per_atom": 53, "magnetic_order": "ferrimagnetic", "kind_of_order_is_decided_in_this_method": false}, "notes_on_the_results": {"notes": ["For one entry of the Born tensor of the site O3, PBEsol+U, on its own structure, gives −6.92 e and HSE06 gives 10.24 e. So large a difference is rare in our runs, and either calculation's Born charges may be far off, as may any figure that rests on them.", "In r²SCAN the gap is under 0.3 eV, so the crystal was relaxed again in PBEsol+U, with a U of 7 eV on Cu and 2.4 eV on V. These results are for that crystal, and the structure that is given is the one from which it began. The new cell is 5.2% larger, and its gap on the k-mesh is 0.73 eV.", "The Born charges, as means over directions and each element's atoms, are 1.11 for Cu, 5.26 for V and −2.11 for O. A line's dipole needn't follow from the mean Born charges, since their principal values run from 0.64 to 1.52 for Cu, from 2.50 to 7.04 for V and from −7.37 to −0.40 for O.", "The crystal has no gap in r²SCAN, and a separate run found one of 0.38 eV in HSE06.", "The remaining notes are on the crystal's structure and ground state.", "The crystal's relaxation moved far from the starting structure.", "Another structure of this formula, one from OQMD in space group C2/m, lies 13 meV per atom below the crystal.", "The magnetic order is undecided, since the lowest states are too close to rank with confidence."]}, "run_times": {"this_property": ["r²SCAN+U single point, 4 runs (12 atoms, spin-polarised): from 17 s (36 k-points, light settings) to 33 s (60 k-points) on 4 vCPUs (Intel Xeon), summing to 1.8 min.", "r²SCAN+U single point (12 atoms, 288 k-points, spin-polarised): 16 s on 16 vCPUs (AMD EPYC).", "r²SCAN+U search for the lowest filling of the orbitals, 2 runs (12 atoms, 25 k-points, spin-polarised, light settings): 41 to 61 s each on 4 vCPUs (Intel Xeon).", "r²SCAN+U relaxation (12 atoms, 288 k-points, spin-polarised, 20 steps): 88 s on 16 vCPUs (AMD EPYC).", "PBEsol+U single point, 4 runs (12 atoms): from 27 s (60 k-points, spin-polarised) to 54 s (288 k-points) on 4 vCPUs (Intel Xeon), summing to 2.7 min.", "PBEsol+U search for the lowest filling of the orbitals (12 atoms, 25 k-points, spin-polarised, light settings): 84 s on 4 vCPUs (Intel Xeon).", "PBEsol+U relaxation, 2 runs (12 atoms, 288 k-points, spin-polarised, 12 steps): 38 to 92 s each on 16 vCPUs.", "PBEsol+U single point with band energies (12 atoms, 288 k-points, bands at 231 k-points): 10 s on 16 vCPUs (AMD EPYC).", "PBEsol+U single point with band energies, 2 runs (12 atoms, 288 k-points): 44 s (bands at 15 k-points) and 51 s (bands at 46 k-points) on 4 vCPUs (Intel Xeon).", "PBEsol+U DFPT Γ-point phonons, permittivity and Born charges with their ground state (12 atoms, 144 k-points, further k-points of its own for the field's response): 39 s on 16 vCPUs (AMD EPYC).", "Together these used 1.9 vCPU-hours."]}}